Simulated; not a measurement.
{"formula": "C3H6N2O4", "space_group": "P2_1/c", "property": "relaxed structure and formation energy", "method": {"name": "r²SCAN+rVV10", "program": "dft", "known_error": "On molecular and organic crystals with hydrogen in our tests, none with a Hubbard U, it put 14 formation energies 0.1 eV per atom below their measured enthalpies, and made volumes 5% too small, on average. Its competing phases and elements may have used any of our builds. Put on one zero, their energies agreed within 0.13 meV per atom in nine of ten, but about one magnetic run in fifty ended in another state."}, "notes": ["The hull is built from a list of measured and predicted phases of these elements, in the same method. Most of those were relaxed by a learned potential and then loosely by DFT, which in a few left the potential's cell as it was.", "The formation energy leaves out zero-point energy, which matters with so much hydrogen, and in our tests those of compounds rich in N–H bonds lay 0.06 to 0.19 eV per atom below their measured enthalpies.", "The cohesive energy is relative to free atoms, and not to free molecules.", "An organic compound can lie far above the hull and still keep, since its bonds change only over high barriers.", "The groups are judged by their atoms' distances, and leave out bonds to metals.", "A label such as C1 counts that element's sites, in the structure's order.", "The formation energy is relative to graphite, H₂ molecules, O₂ molecules and N₂ molecules.", "Our list of phases has no other structure of this formula, so none was compared.", "In a crystal of molecules, the gap in r²SCAN+rVV10 was typically 35 to 45% narrower than by G₀W₀ in our tests."], "values": {"formation_energy_eV_per_atom": -0.408, "energy_above_hull_meV_per_atom": 425, "cohesive_energy_eV_per_atom": 4.28, "band_gap_eV": 4.14, "gap_is_direct": true, "least_direct_gap_eV": 4.14, "density_g_per_cm3": 1.71, "volume_Å3_per_atom": 8.68, "magnetic_order": "none", "covalent_groups_of_non_metals_per_formula_unit": {"C3H6N2O4": 1}, "dimensions_of_bonding": 0, "is_polar": false, "nearest_neighbours_Å": {"H–N": 1.03, "C–H": 1.09, "C–O": 1.21, "O–N": 1.22}, "neighbours": {"C1": "3 H at 1.09 Å and 1 C at 1.50 Å", "C2": "2 H at 1.09 Å (109° apart), 1 O at 1.46 Å and 1 C at 1.50 Å (O–C–C 107°)", "C3": "2 O at 1.21 and 1.32 Å and 1 N at 1.40 Å", "H1, H2, H3, H4 and H5": "1 C at 1.09 Å", "H6": "1 N at 1.03 Å, facing 1 O at 1.93 Å (N–H···O 154°)", "O1 and O2": "1 N at 1.22 Å", "O3": "2 C at 1.32 and 1.46 Å (116° apart)", "O4": "1 C at 1.21 Å", "N1": "2 O at 1.22 Å (126° apart) and 1 N at 1.37 Å", "N2": "1 H at 1.03 Å, 1 N at 1.37 Å and 1 C at 1.40 Å (N–N–C 124°)"}, "lowest_mixture_of_other_formulas": [{"formula": "NH4HCO3", "space_group": "Pccn", "share_of_atoms": 0.667, "formation_energy_eV_per_atom": -0.965, "structure_is_from": "the Materials Project"}, {"formula": "C3H3O3N3", "space_group": "C2/c", "share_of_atoms": 0.267, "formation_energy_eV_per_atom": -0.711, "structure_is_from": "the Materials Project"}, {"formula": "C", "share_of_atoms": 0.067}], "energy_above_that_mixture_meV_per_atom": 425}, "measured": ["Measured at 100 K: a = 9.909 Å, b = 6.084 Å, c = 9.487 Å and β = 103.64° (Bohle and Chua, Inorganic chemistry, 2014; COD 4341214). The relaxed volume is 6.3% smaller. In the measured cell, the relaxed fractional coordinates put every atom but H within 0.11 Å of its measured place, and every H within 0.20 Å. A measured place of H is often rough, above all where it was found with X-rays, which hardly see H and put it too near the atom that it is bonded to.", "Measured: volume 9.26 Å³/atom (100 K, diffraction)."], "structure": {"cell": {"a": 9.84, "b": 5.827, "c": 9.382, "beta": 104.42}, "sites": [["C", "4e", 0.0637, 0.1981, 0.35], ["C", "4e", 0.1741, 0.2012, 0.2646], ["C", "4e", 0.4211, 0.215, 0.3177], ["H", "4e", 0.0399, 0.6993, 0.2265], ["H", "4e", 0.0728, 0.1515, 0.9211], ["H", "4e", 0.0729, 0.0434, 0.4173], ["H", "4e", 0.1701, 0.1445, 0.6982], ["H", "4e", 0.1693, 0.0502, 0.195], ["H", "4e", 0.473, 0.7363, 0.4589], ["O", "4e", 0.2387, 0.6951, 0.4665], ["O", "4e", 0.3038, 0.705, 0.1965], ["O", "4e", 0.3101, 0.1995, 0.3723], ["O", "4e", 0.4211, 0.2119, 0.1887], ["N", "4e", 0.3263, 0.75, 0.0777], ["N", "4e", 0.4618, 0.7372, 0.0634]], "relaxed_in": "r²SCAN+rVV10", "before_relaxation": {"source": "a measured one from the Crystallography Open Database", "space_group": "P2_1/c", "cell": {"a": 9.909, "b": 6.084, "c": 9.487, "beta": 103.64}, "sites": [["C", "4e", 0.068, 0.1957, 0.3514], ["C", "4e", 0.1794, 0.1968, 0.2675], ["C", "4e", 0.425, 0.2118, 0.322], ["H", "4e", 0.0216, 0.6939, 0.2151], ["H", "4e", 0.0765, 0.175, 0.9108], ["H", "4e", 0.0781, 0.0673, 0.4118], ["H", "4e", 0.1706, 0.1741, 0.706], ["H", "4e", 0.1723, 0.0669, 0.207], ["H", "4e", 0.4733, 0.7376, 0.4793], ["O", "4e", 0.2429, 0.6918, 0.4623], ["O", "4e", 0.2996, 0.6973, 0.186], ["O", "4e", 0.3126, 0.1994, 0.3754], ["O", "4e", 0.4282, 0.2015, 0.1964], ["N", "4e", 0.3259, 0.749, 0.0717], ["N", "4e", 0.4626, 0.7373, 0.0603]]}}, "notes_on_the_results": {"notes": ["DFT reaches this structure both by itself and after a learned potential has taken the relaxation's first steps. No distortion of lower symmetry was looked for, except any that an order of spins or orbitals brings, so the crystal may be unstable against one.", "Its volume ends 6% smaller than in the measured structure from which it began. The calculation leaves out thermal and zero-point expansion.", "The strongest bonds, judged by their lengths, form separate C₃H₆O₄N₂ groups, and the shortest contact between those is H–O at 1.93 Å. Between atoms other than H it is O–O at 2.76 Å.", "The relaxed crystal is itself among the listed phases, and the Materials Project or the COD lists a sample in its space group.", "No moments survive from a start with parallel spins.", "The band gap is direct, at a point near k = (0, 0.37, 0). The conduction bands are as low at a point near k = (0.5, 0.3, 0), to within 0.01 eV. Here k is in the reciprocal axes of the conventional cell."]}, "run_times": {"relaxation_and_ground_state": ["The learned potential PET-MAD, first guess at the structure, which DFT may not use (60 atoms): 38 s on 4 vCPUs (AMD EPYC).", "r²SCAN+rVV10 single point, 2 runs (60 atoms, spin-polarised): 22 s (18 k-points) and 23 s (16 k-points) on 16 vCPUs (Intel Xeon).", "r²SCAN+rVV10 relaxation, 4 runs (60 atoms): from 24 s (12 k-points, 6 steps) to 38 s (18 k-points, 13 steps) on 16 vCPUs (Intel Xeon), summing to 2.1 min.", "r²SCAN+rVV10 single point with band energies, 2 runs (60 atoms, 16 k-points): 23 s (bands at 74 k-points) and 23 s (bands at 25 k-points) on 16 vCPUs (Intel Xeon).", "Together these used 60 vCPU-minutes."]}}